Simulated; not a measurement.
{"formula": "GeSe", "space_group": "Pnma", "property": "a structure, formation energy and energy above competing phases from up to four learned potentials", "method": {"name": "a look by learned potentials, starting from the crystal as relaxed in r²SCAN+rVV10", "program": "UPET 0.3.1; MACE 0.3.16; ASE 3.30", "run_in": "the learned potential PET-MAD", "as_run": ["Learned potentials relaxed the crystal again, with its symmetry kept, so the structure and all values here come from their relaxations and not from DFT's. They give no moments and no gap. This is PET-MAD's structure."], "in_general": "Up to four learned potentials, and not DFT, relax the crystal, its elements and its likeliest competing phases: PET-MAD 1.6 and PET-OMATPES, which learned r²SCAN, and PET-OMat and MACE-MPA-0, which learned PBE. The first that suits it gives the values. None has dispersion or tells magnetic orders apart. For nine in ten dense, nonmagnetic crystals, volume was within 1% of r²SCAN's, and energy above competing phases within 25 meV per atom. ASE relaxes each structure, and our own scripts compare their energies. A gas is taken as a solid, with a fixed correction to r²SCAN's gas in the potentials that learned that functional.", "caveats": ["This crystal's bonds form no network in three dimensions. If its parts are held together only weakly, the volume can be far off, since the energy then changes little with the gaps between them and no potential has dispersion."]}, "notes": ["potential | learned from | space group | volume (Å³ per atom) | formation energy (eV per atom) | height above the lowest mixture (meV per atom) | height above the formula's lowest other listed structure (meV per atom)", "This crystal's bonds form no network in three dimensions. If its parts are held together only weakly, the volume can be far off, since the energy then changes little with the gaps between them and no potential has dispersion.", "Fixed settings of the potentials' relaxations of a crystal and its competing phases, unless a run says otherwise: BFGS moves the atoms and the cell together, in steps of up to 0.15 Å, until the forces are under 0.003 eV/Å or ten energies in a row lie within 0.04 meV per atom. It stops after 300 steps, or fewer in a cell of over 20 atoms, and has then settled only if its energy moved by under 2 meV per atom in the last fifth of those steps."], "values": {"volume_in_a_learned_potential_at_its_own_relaxed_structure_in_Å³_per_atom": 24.81, "formation_energy_in_a_learned_potential_at_its_own_relaxed_structures_in_eV_per_atom": -0.187, "energy_above_competing_phases_in_a_learned_potential_at_its_own_relaxed_structures_in_meV_per_atom": 50}, "structure": {"cell": {"a": 10.957, "b": 3.798, "c": 4.547}, "sites": [["Ge", "4c", 0.1242, 0.25, 0.1164], ["Se", "4c", 0.3518, 0.25, 0.9896]], "relaxed_in": "r²SCAN+rVV10", "starting_structure": "a measured one from the Crystallography Open Database"}, "notes_on_the_results": {"notes": ["Learned potentials relaxed the crystal again, with its symmetry kept, so the structure and all values here come from their relaxations and not from DFT's. They give no moments and no gap. This is PET-MAD's structure.", "Relaxed GeSe: space group Pnma, 8 atoms in the primitive cell, 24.81 Å³ per atom, 5.07 g/cm³", "{\"group\": \"Pnma\", \"cell\": {\"a\": 11.331, \"b\": 3.8, \"c\": 4.611}, \"sites\": [[\"Ge\", \"4c\", 0.1301, 0.25, 0.119], [\"Se\", \"4c\", 0.3497, 0.25, 0.9896]]}", "Neighbours: Ge has 3 Se (1 at 2.56 and 2 at 2.57 Å) [GeSe₃ trigonal pyramid]. Se has 3 Ge (1 at 2.56 and 2 at 2.57 Å). The shortest Ge–Ge distance is 3.67 Å.", "The strongest bonds, judged by their lengths, form layers, and the shortest contact between those is Ge–Se at 3.65 Å.", "PET-MAD | r²SCAN | Pnma | 24.81 | −0.187 | 50 | 44", "PET-OMATPES | r²SCAN | Pnma | 24.57 | −0.200 | 34 | 24", "PET-OMat | PBE | Pnma | 24.78 | −0.228 | −21 | 34", "MACE-MPA-0 | PBE | Pnma | 24.45 | −0.239 | −26 | 20", "Each potential's energies are on its own scale. It relaxed the elements too, and the listed phases that were likeliest to compete: 5 compounds of other formulas and 2 other structures of this formula. In PET-MAD the energy above these competing phases is 50 meV per atom, which is the height above the mixture.", "In each potential, the lowest mixture is 75% GeSe₂ (from the Materials Project, space group P2_1/c) and 25% elemental Ge (space group Fd-3m), by atoms. In each potential, the formula's lowest other listed structure is GeSe (from Alexandria, space group R-3m).", "Relaxing the crystal took 12 steps in PET-MAD, 18 steps in PET-OMATPES (from PET-MAD's result), 18 steps in PET-OMat and 23 steps in MACE-MPA-0."]}, "run_times": {"this_calculation": ["The learned potentials MACE-MPA-0, PET-MAD, PET-OMat and PET-OMATPES, relaxation in each, 12 runs: from 21 s (4 atoms) to 58 s (52 atoms) on 4 vCPUs, summing to 6.7 min."]}}